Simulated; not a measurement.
{"formula": "C7H7N5O3", "space_group": "P-1", "property": "relaxed structure and formation energy", "method": {"name": "r²SCAN+rVV10", "program": "dft", "known_error": "On molecular and organic crystals with hydrogen in our tests, none with a Hubbard U, it put 14 formation energies 0.1 eV per atom below their measured enthalpies, and made volumes 5% too small, on average. Its competing phases and elements may have used any of our builds. Put on one zero, their energies agreed within 0.13 meV per atom in nine of ten, but about one magnetic run in fifty ended in another state."}, "notes": ["The hull is built from a list of measured and predicted phases of these elements, in the same method. Most of those were relaxed by a learned potential and then loosely by DFT, which in a few left the potential's cell as it was.", "The formation energy leaves out zero-point energy, which matters with so much hydrogen, and in our tests those of compounds rich in N–H bonds lay 0.06 to 0.19 eV per atom below their measured enthalpies.", "The cohesive energy is relative to free atoms, and not to free molecules.", "An organic compound can lie far above the hull and still keep, since its bonds change only over high barriers.", "The groups are judged by their atoms' distances, and leave out bonds to metals.", "A label such as C1 counts that element's sites, in the structure's order.", "The formation energy is relative to graphite, H₂ molecules, O₂ molecules and N₂ molecules.", "Our list of phases has no other structure of this formula, so none was compared.", "In a crystal of molecules, the gap in r²SCAN+rVV10 was typically 35 to 45% narrower than by G₀W₀ in our tests."], "values": {"formation_energy_eV_per_atom": -0.345, "energy_above_hull_meV_per_atom": 154, "cohesive_energy_eV_per_atom": 5.02, "band_gap_eV": 3.28, "gap_is_direct": true, "least_direct_gap_eV": 3.28, "density_g_per_cm3": 1.92, "volume_Å3_per_atom": 8.24, "magnetic_order": "none", "covalent_groups_of_non_metals_per_formula_unit": {"C7H7N5O3": 1}, "dimensions_of_bonding": 0, "is_polar": false, "nearest_neighbours_Å": {"H–O": 0.98, "H–N": 1.03, "C–H": 1.08, "C–O": 1.23, "C–N": 1.31}, "neighbours": {"C1 and C2": "1 H at 1.09 Å, 1 O at 1.40 to 1.41 Å, 1 N at 1.45 to 1.47 Å and 1 C at 1.55 Å", "C3": "1 O at 1.23 Å, 1 N at 1.41 Å and 1 C at 1.43 Å", "C4": "3 N (1 at 1.32, 1 at 1.33 and 1 at 1.37 Å)", "C5": "1 N at 1.38 Å and 2 C at 1.39 and 1.43 Å", "C6": "2 N at 1.36 Å and 1 C at 1.39 Å", "C7": "1 H at 1.08 Å and 2 N at 1.31 and 1.36 Å (N–C–N 113°)", "H1, H3 and H5": "1 C at 1.08 to 1.09 Å", "H2 and H7": "1 O at 0.98 to 0.99 Å, facing 1 N at 1.80 to 1.94 Å (O–H···N 157 to 173°)", "H4": "1 N at 1.05 Å, facing 1 N at 1.76 Å (N–H···N 173°)", "H6": "1 N at 1.03 Å, facing 1 O at 1.75 Å (N–H···O 164°)", "O1 and O3": "1 H at 0.98 to 0.99 Å and 1 C at 1.40 to 1.41 Å", "O2": "1 C at 1.23 Å", "N1": "3 C (1 at 1.37, 1 at 1.41 and 1 at 1.47 Å)", "N2 and N5": "1 H at 1.03 to 1.05 Å and 2 C at 1.33 to 1.45 Å (C–N–C 107 to 111°)", "N3 and N4": "2 C at 1.31 to 1.38 Å (105 to 112° apart)"}, "lowest_mixture_of_other_formulas": [{"formula": "NH4CH2O2N", "space_group": "Ibam", "share_of_atoms": 0.375, "formation_energy_eV_per_atom": -0.731, "structure_is_from": "the Materials Project"}, {"formula": "C", "share_of_atoms": 0.261}, {"formula": "NH4HCO3", "space_group": "Pccn", "share_of_atoms": 0.227, "formation_energy_eV_per_atom": -0.965, "structure_is_from": "the Materials Project"}, {"formula": "N2", "space_group": "P4_2/mnm", "share_of_atoms": 0.136, "formation_energy_eV_per_atom": -0.047, "structure_is_from": "the Materials Project"}], "energy_above_that_mixture_meV_per_atom": 154}, "measured": ["Measured at 295 K: a = 6.893 Å, b = 7.635 Å, c = 8.060 Å, α = 95.06°, β = 105.14° and γ = 107.65° (Guo et al., Acta Crystallographica E, 2016; COD 2241768). The relaxed volume is 5.5% smaller. In the measured cell, the relaxed fractional coordinates put every atom but H within 0.12 Å of its measured place, and every H within 0.29 Å. A measured place of H is often rough, above all where it was found with X-rays, which hardly see H and put it too near the atom that it is bonded to.", "Measured: volume 8.72 Å³/atom (295 K, diffraction)."], "structure": {"cell": {"a": 6.7, "b": 7.584, "c": 7.89, "alpha": 93.72, "beta": 104.95, "gamma": 108.59}, "sites": [["C", "2i", 0.1497, 0.504, 0.2239], ["C", "2i", 0.1921, 0.3227, 0.1694], ["C", "2i", 0.2188, 0.0589, 0.3488], ["C", "2i", 0.2447, 0.3761, 0.475], ["C", "2i", 0.2639, 0.0327, 0.5309], ["C", "2i", 0.2949, 0.1779, 0.6625], ["C", "2i", 0.3147, 0.927, 0.7771], ["H", "2i", 0.0524, 0.226, 0.064], ["H", "2i", 0.1172, 0.4413, 0.7732], ["H", "2i", 0.2407, 0.6236, 0.1717], ["H", "2i", 0.2462, 0.6562, 0.4958], ["H", "2i", 0.3276, 0.8361, 0.8756], ["H", "2i", 0.3517, 0.1818, 0.94], ["H", "2i", 0.5072, 0.4556, 0.1958], ["O", "2i", 0.0783, 0.533, 0.8384], ["O", "2i", 0.1837, 0.947, 0.2159], ["O", "2i", 0.3793, 0.3545, 0.1122], ["N", "2i", 0.2165, 0.2433, 0.3357], ["N", "2i", 0.2295, 0.5337, 0.4161], ["N", "2i", 0.2755, 0.8758, 0.6061], ["N", "2i", 0.2848, 0.3516, 0.6435], ["N", "2i", 0.3288, 0.1089, 0.818]], "relaxed_in": "r²SCAN+rVV10", "before_relaxation": {"source": "a measured one from the Crystallography Open Database", "space_group": "P-1", "cell": {"a": 6.893, "b": 7.635, "c": 8.06, "alpha": 95.06, "beta": 105.14, "gamma": 107.65}, "sites": [["C", "2i", 0.1474, 0.4966, 0.2242], ["C", "2i", 0.1903, 0.316, 0.1712], ["C", "2i", 0.2159, 0.0573, 0.3471], ["C", "2i", 0.2459, 0.3764, 0.4729], ["C", "2i", 0.2612, 0.0354, 0.5264], ["C", "2i", 0.2944, 0.183, 0.6558], ["C", "2i", 0.3142, 0.9364, 0.7673], ["H", "2i", 0.0653, 0.23, 0.0793], ["H", "2i", 0.1043, 0.4566, 0.7895], ["H", "2i", 0.2227, 0.5999, 0.1752], ["H", "2i", 0.2665, 0.6384, 0.4789], ["H", "2i", 0.3306, 0.8598, 0.8496], ["H", "2i", 0.3563, 0.1802, 0.9119], ["H", "2i", 0.4725, 0.431, 0.1862], ["O", "2i", 0.0753, 0.5421, 0.8344], ["O", "2i", 0.1803, 0.9439, 0.2167], ["O", "2i", 0.3726, 0.3459, 0.1168], ["N", "2i", 0.2147, 0.2403, 0.3339], ["N", "2i", 0.231, 0.5316, 0.4134], ["N", "2i", 0.2741, 0.8809, 0.6004], ["N", "2i", 0.2866, 0.3571, 0.6379], ["N", "2i", 0.3297, 0.1187, 0.8093]]}}, "notes_on_the_results": {"notes": ["DFT reaches this structure both by itself and after a learned potential has taken the relaxation's first steps. No distortion of lower symmetry was looked for, except any that an order of spins or orbitals brings, so the crystal may be unstable against one.", "Its volume ends 6% smaller than in the measured structure from which it began. The calculation leaves out thermal and zero-point expansion.", "The strongest bonds, judged by their lengths, form separate C₇H₇O₃N₅ groups, and the shortest contact between those is H–O at 1.75 Å. Between atoms other than H it is O–N at 2.76 Å.", "No moments survive from a start with parallel spins.", "The band gap is direct, at Γ."]}, "run_times": {"relaxation_and_ground_state": ["The learned potential PET-MAD, first guess at the structure, which DFT may not use (44 atoms): 24 s on 4 vCPUs (Intel Xeon).", "r²SCAN+rVV10 single point, 2 runs (44 atoms, 36 k-points, spin-polarised): 11 to 14 s each on 16 vCPUs (AMD EPYC).", "r²SCAN+rVV10 relaxation, 4 runs (44 atoms): from 15 s (18 k-points, 9 steps) to 43 s (36 k-points, 16 steps) on 16 vCPUs, summing to 93 s.", "r²SCAN+rVV10 single point with band energies, 2 runs (44 atoms, 36 k-points): 7 s (bands at 7 k-points) and 19 s (bands at 124 k-points) on 16 vCPUs (AMD EPYC).", "Together these used 40 vCPU-minutes."]}}